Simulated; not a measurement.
{"formula": "C4H3Cl2NS", "space_group": "P2_1/c", "property": "orbital make-up of the electronic states", "method": {"name": "r²SCAN+rVV10, with Löwdin's projections of the states", "program": "our DFT code", "known_error": "In our tests on 61 crystals, our DFT code and VASP agreed within 0.05 eV on a centre and 1 point on a share nine times in ten, but another choice of orbitals often changes a share by 10 to 60% of itself, and typically moves a centre by 0.1 eV, or by 0.3 for an early metal's d and 0.7 for a metal's p."}, "notes": ["Our DFT code projects the states on free atoms' orbitals, made orthogonal by Löwdin's method, and our own script averages over energy, so counts and shares are approximate.", "A shell's centre is the mean energy of the middle 80% of its filled states, over all its element's atoms, and its marks are the means around their 10% and 90% points. Its count includes its share of the bonds, so a formally empty shell has one too.", "Energies are from the valence-band top, and states are counted down to −12 eV. A shell may have gaps between its marks, so its centre is a mean and needn't be a level. Weight in a distant band can pull a mark far out, and the centre too.", "The shares of the highest filled and the lowest empty state are means over any states that are degenerate with them. Those within 0.3 eV can differ, since a flatter band nearby can outweigh that state.", "The rest of the states lies in shells that aren't named, such as most elements' outer s, or in no orbital, as between the atoms.", "The remaining notes are on the crystal's structure and ground state.", "In a crystal of molecules, the gap in r²SCAN+rVV10 was typically 35 to 45% narrower than by G₀W₀ in our tests."], "caution": "Some of these results are doubtful; see the notes after them.", "structure": {"cell": {"a": 4.104, "b": 16.857, "c": 8.937, "beta": 94}, "sites": [["C", "4e", -0.0212, 0.1336, 0.0192], ["C", "4e", 0.1897, 0.1481, 0.1565], ["C", "4e", 0.2965, 0.2194, 0.2143], ["C", "4e", 0.4856, 0.644, 0.1079], ["H", "4e", 0.106, 0.689, 0.5328], ["H", "4e", 0.229, 0.596, 0.4619], ["H", "4e", 0.2416, 0.2239, 0.6621], ["N", "4e", 0.5209, 0.717, 0.1517], ["S", "4e", 0.3276, 0.073, 0.2769], ["Cl", "4e", 0.1906, 0.0797, 0.8769], ["Cl", "4e", 0.2715, 0.6171, 0.9448]], "relaxed_in": "r²SCAN+rVV10", "starting_structure": "a measured one from the Crystallography Open Database"}, "values": {"filled_shells": {"C 2p": {"electrons_per_atom": 2.6, "centre_eV": -5.13, "lower_mark_eV": -9.2, "upper_mark_eV": -0.7}, "H 1s": {"electrons_per_atom": 0.7, "centre_eV": -5.94, "lower_mark_eV": -10.6, "upper_mark_eV": -2.4}, "N 2p": {"electrons_per_atom": 3.6, "centre_eV": -3.67, "lower_mark_eV": -9.5, "upper_mark_eV": -1.2}, "S 3p": {"electrons_per_atom": 3.8, "centre_eV": -3.39, "lower_mark_eV": -7.9, "upper_mark_eV": -1.2}, "Cl 3p": {"electrons_per_atom": 5.1, "centre_eV": -2.9, "lower_mark_eV": -6.3, "upper_mark_eV": -1.2}}, "shares_within_0.3_eV_of_the_valence_band_top_percent": {"C 2p": 65, "Cl 3p": 21, "N 2p": 6, "S 3p": 5, "H 1s": 2, "the rest": 1}, "shares_within_0.3_eV_of_the_conduction_band_bottom_percent": {"C 2p": 57, "S 3p": 14, "Cl 3p": 11, "N 2p": 7, "H 1s": 1, "the rest": 11}, "shares_of_the_highest_filled_state_percent": {"C 2p": 67, "Cl 3p": 21, "N 2p": 7, "S 3p": 2, "H 1s": 2, "the rest": 1}, "shares_of_the_lowest_empty_state_percent": {"C 2p": 57, "S 3p": 14, "Cl 3p": 10, "N 2p": 7, "H 1s": 1, "the rest": 11}}, "ground_state": {"method": "r²SCAN+rVV10", "program": "our DFT code", "energy_above_hull_meV_per_atom": 292, "magnetic_order": "none"}, "notes_on_the_results": {"notes": ["What a shell has below the lowest energy that is counted, as in the 2s bands of N, O and F, is left out, so its count can be short. That limit may run through a band here, so the marks and centres of H 1s may depend on it.", "The remaining notes are on the crystal's structure and ground state.", "Its volume ends 7% smaller than in the measured structure from which it began. The calculation leaves out thermal and zero-point expansion."]}, "run_times": {"this_property": ["Our DFT code, r²SCAN+rVV10 single point with density of states (44 atoms, 54 k-points, 392-point k-mesh for the density of states): 1.7 min on 16 vCPUs (AMD EPYC)."]}}